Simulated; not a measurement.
{"formula": "PaCu2Sn", "space_group": "P6_3/mmc", "property": "plasma frequency and Fermi velocity", "method": {"name": "r²SCAN", "program": "The DFT code and BoltzTraP2 26.3.1", "known_error": "In our tests on 28 metals, its plasma frequencies missed the measured ones by 13% in the median and were mostly too high, most of all in the magnets Fe and FeSn, at 1.7 and 2.6 times the measured."}, "notes": ["BoltzTraP2 interpolated the bands from 1771 irreducible k-points. The sums over the Fermi surface are at 300 K, without spin–orbit coupling. The plasma frequency is Drude's, unscreened. All electrons are taken to have one mean free path λ, which isn't calculated. Correlations that make electrons heavier are left out.", "In reality an actinide's 5f bands are much changed by spin–orbit coupling and by correlation, which are left out, so these figures are only a rough guide wherever those bands reach the Fermi level.", "These are the figures of the magnetic order that is given, and can change much with that order.", "The remaining notes are on the crystal's structure and ground state.", "Few compounds of Pa have been made, so a missing competing phase is likelier than usual.", "A partly filled 5f shell has several states in r²SCAN, and a calculation can end in one that is up to 0.1 eV per atom above the lowest, with another gap and another ranking of the magnetic orders. In our tests, r²SCAN's volumes for metals with moments on uranium, plutonium or americium ran from 6% too small to 15% too large.", "The ground state's moments on protactinium are the spins alone, without the orbital moments that spin–orbit coupling brings. The real moments on protactinium, and their order, may be quite different, and in many such metals they vanish.", "DFT can miss strong correlation in the 5f bands of protactinium, so the real states at the Fermi level may be quite different.", "r²SCAN can give a metal moments that are too large, or that the real one lacks, and can choose the wrong order."], "structure": {"cell": {"a": 4.464, "c": 8.719}, "sites": [["Pa", "2c", "1/3", "2/3", 0.25], ["Cu", "4f", "1/3", "2/3", 0.6028], ["Sn", "2a", 0, 0, 0]], "relaxed_in": "r²SCAN", "starting_structure": "a calculated one from the Alexandria database"}, "values": {"plasma_frequency_eV": 1.67, "rms_fermi_velocity_1e5_m_per_s": 2.15, "resistivity_times_mean_free_path_1e-16_ohm_m2": 50.0, "lowest_plasma_frequency_eV": 1.05, "highest_plasma_frequency_eV": 1.9, "resistivity_times_mean_free_path_along_best_axis_1e-16_ohm_m2": 40.7, "resistivity_times_mean_free_path_along_worst_axis_1e-16_ohm_m2": 91.8}, "ground_state": {"method": "r²SCAN", "program": "dft", "energy_above_hull_meV_per_atom": 0, "magnetic_order": "antiferromagnetic"}, "notes_on_the_results": {"notes": ["The plasma frequency is 1.90 eV in the ab plane and 1.05 along c, with a root mean square of 1.67. On their own k-mesh, these sums have 0.43 states per eV and atom at the Fermi level.", "The resistivity times λ is 40.7 × 10⁻¹⁶ Ω m² in the ab plane and 91.8 along c, with a harmonic mean of 50.0.", "The remaining notes are on the crystal's structure and ground state.", "Spin–orbit coupling takes the ground state's density of states at the Fermi level from 0.44 to 0.57 per eV per atom.", "Spin–orbit coupling takes the ground state's largest spin moment from 0.69 to 0.43 μB."]}, "run_times": {"this_property": ["r²SCAN single point with band energies, 12 runs (8 atoms, 726 k-points, spin-polarised): from 23 s (bands at 64 k-points) to 78 s (bands at 320 k-points) on 16 vCPUs, summing to 11 min.", "BoltzTraP2, band interpolation and Boltzmann transport, 5 runs (8 atoms, 14 bands): from 7 s (64 irreducible k-points) to 48 s (1,771 irreducible k-points) on 4 vCPUs (AMD EPYC), summing to 80 s.", "Together these used 3.1 vCPU-hours."]}}